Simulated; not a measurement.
{"formula": "La2ZnRuO6", "space_group": "P2_1/m", "property": "band gap", "method": {"name": "HSE06, without phonons or spin–orbit coupling", "program": "dft", "known_error": "In our one test on a magnet of a 4d or 5d metal HSE06's gap was about 2 eV wider than the measured one, and in 44 magnetic insulators of 3d metals it missed by 0.7 eV on average."}, "notes": ["Coordinates of k are in the reciprocal axes of the conventional cell.", "The remaining notes are on the crystal's structure and ground state.", "r²SCAN can choose the wrong magnetic order, or give one to a crystal that really has none."], "caution": "The crystal's structure or ground state is in some doubt; see the notes after the results.", "structure": {"cell": {"a": 7.936, "b": 7.888, "c": 8.049, "beta": 91.41}, "sites": [["La", "2e", 0.2229, 0.25, 0.2525], ["La", "2e", 0.2294, 0.25, 0.7973], ["La", "2e", 0.7253, 0.25, 0.7843], ["La", "2e", 0.7286, 0.25, 0.264], ["Zn", "2a", 0, 0, 0], ["Zn", "2b", 0.5, 0, 0], ["Ru", "2c", 0, 0, 0.5], ["Ru", "2d", 0.5, 0, 0.5], ["O", "2e", 0.0705, 0.25, 0.5291], ["O", "2e", 0.4674, 0.25, 0.4335], ["O", "2e", 0.5509, 0.25, 0.0276], ["O", "2e", 0.9667, 0.25, 0.9559], ["O", "4f", 0.0416, 0.542, 0.7345], ["O", "4f", 0.2484, 0.5568, 0.456], ["O", "4f", 0.2513, 0.0455, 0.0412], ["O", "4f", 0.452, 0.0448, 0.7306]], "relaxed_in": "r²SCAN", "starting_structure": "a calculated one from the Open Quantum Materials Database"}, "values": {"band_gap_eV": 1.86, "gap_type": "direct", "valence_top_at": "zone-boundary point k = (0, 0, 0.5)", "conduction_bottom_at": "zone-boundary point k = (0, 0, 0.5)", "least_direct_gap_eV": 1.86}, "ground_state": {"method": "r²SCAN", "program": "dft", "energy_above_hull_meV_per_atom": 28, "band_gap_eV": 0.65, "magnetic_order": "antiferromagnetic"}, "notes_on_the_results": {"notes": ["The remaining notes are on the crystal's structure and ground state.", "The ground state leaves out spin–orbit coupling, which is strong on Ru, and can change or remove the moments, and with them the order and any gap."]}, "run_times": {"this_property": ["HSE06 single point with band energies (40 atoms, 3×3×3 k-mesh, bands at 12 k-points, spin-polarised): 3.8 min on 32 vCPUs (Intel Xeon)."]}}